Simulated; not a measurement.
{"material": "amorphous Sc₀.₉Sr₀.₁O₁.₄₅ on Si", "family": "amorphous insulators on silicon, germanium and other cubic channels", "design": {"channel": "Si", "host": "Sc", "guest": "Sr", "share": 0.1, "nitrogen": 0}, "what": "one cell of amorphous Sc₀.₉Sr₀.₁O₁.₄₅", "formula": "Sc38Sr4O61", "method": "Quenched from the melt with the learned potential PET-MAD, which also gave the vibrations, and relaxed with its cell in r²SCAN (our DFT code). The gap with vibrations is from one snapshot, so its difference from the gap at rest is noisy. A gap is at Γ. It passes over one filled level for every 20 anions, and up to as many empty ones that are spread over fewer than ten atoms. The optical permittivity is from r²SCAN in VASP.", "check_against_measurements": {"summary": "This method failed its check, against internal photoemission from one group on 12 channels and photoemission from seven groups on silicon. Between channels, a change in the insulator's conduction edge over the channel's valence edge was 0.68 eV off (root mean square), where 0.5 was allowed and predicting no change gives 0.70. A change of insulator was 0.69 eV off for electrons, against 0.64, and 0.87 for holes, against 0.92. Without silica, both were about twice as far off as predicting no change. Against internal photoemission, the conduction edges of insulators other than silica lay 0.5 eV too low on silicon, on average, and 0.5 eV too high on germanium. Barriers for holes were 0.7 eV too high on average, and Al₂O₃'s and HfO₂'s on silicon 0.9 to 2.3 eV too high. Nine of the alloy channels weren't compared, SiGe among them. The channel's gap, which the barrier for electrons subtracts, is unchecked, as are the density, the permittivity and the bonds.", "properties": {}}, "caveats": ["By our own rule, a cell is partly crystallised if its cations' strongest Bragg peak is over half a perfect crystal's. Glassy ones have 0.15 to 0.4 of it, and some lie between.", "The hybrid's gaps of these glasses can miss those of real films by about 2 eV either way. Silica's is 9.9 eV against a measured 8.9 (Afanas'ev and Stesmans, 2000)."], "quench_ps": 13.8, "partly_crystallised": false, "gap_ev": {"r2scan": 4.285, "hse06": 5.368, "dielectric_dependent_pbe0": 6.175, "dielectric_dependent_pbe0_with_vibrations": 5.864}, "cations": {"Sc": {"anions_around": 5.684, "median_bond_angstrom": 2.098}, "Sr": {"anions_around": 6.0, "median_bond_angstrom": 2.567}}, "largest_force_left_ev_angstrom": 0.027, "structure_from_learned_potential": {"lattice_angstrom": [[11.207, 0.0, 0.0], [0.0, 11.207, 0.0], [0.0, 0.0, 11.207]], "sites_fractional": [["O", 0.2281, 0.3355, 0.7245], ["O", 0.3753, 0.8669, 0.052], ["Sr", 0.9353, 0.0269, 0.1351], ["O", 0.4135, 0.053, 0.8775], ["Sc", 0.5844, 0.6798, 0.6203], ["Sc", 0.4314, 0.8999, 0.3872], ["O", 0.5539, 0.009, 0.4713], ["Sc", 0.6277, 0.4261, 0.5472], ["O", 0.6615, 0.2418, 0.4983], ["O", 0.8099, 0.7692, 0.0173], ["Sc", 0.2584, 0.7896, 0.1742], ["O", 0.7954, 0.2151, 0.81], ["Sc", 0.3083, 0.6594, 0.9161], ["O", 0.4916, 0.7065, 0.9017], ["O", 0.5653, 0.5954, 0.4569], ["Sc", 0.2247, 0.4743, 0.184], ["Sc", 0.2479, 0.9631, 0.9613], ["Sc", 0.3977, 0.6333, 0.4255], ["O", 0.5895, 0.176, 0.0251], ["Sc", 0.5964, 0.1885, 0.8414], ["O", 0.1121, 0.1531, 0.2157], ["Sc", 0.2826, 0.1242, 0.2665], ["Sc", 0.5479, 0.5374, 0.8887], ["Sc", 0.1735, 0.2174, 0.0546], ["O", 0.6015, 0.2954, 0.2538], ["O", 0.3286, 0.4938, 0.3378], ["O", 0.0944, 0.446, 0.31], ["O", 0.5934, 0.0867, 0.6937], ["O", 0.7311, 0.5922, 0.8744], ["O", 0.0026, 0.1859, 0.673], ["Sc", 0.9775, 0.2095, 0.8462], ["O", 0.9875, 0.2049, 0.0217], ["O", 0.7585, 0.6725, 0.2315], ["Sc", 0.4758, 0.8784, 0.8414], ["O", 0.2992, 0.1005, 0.618], ["O", 0.782, 0.3944, 0.6513], ["O", 0.1236, 0.8807, 0.06], ["O", 0.7567, 0.8327, 0.4827], ["O", 0.8177, 0.0376, 0.5808], ["O", 0.9449, 0.8733, 0.2945], ["Sc", 0.1311, 0.1457, 0.5611], ["Sc", 0.6301, 0.3489, 0.0732], ["Sc", 0.1101, 0.4618, 0.7637], ["Sc", 0.5963, 0.108, 0.3224], ["O", 0.372, 0.5039, 0.8552], ["O", 0.4249, 0.7828, 0.5324], ["O", 0.6145, 0.3648, 0.8857], ["Sc", 0.3074, 0.1727, 0.7775], ["O", 0.7457, 0.4614, 0.4089], ["Sc", 0.1012, 0.8872, 0.386], ["Sc", 0.7329, 0.78, 0.863], ["O", 0.2998, 0.5575, 0.5704], ["O", 0.6104, 0.8276, 0.7204], ["O", 0.5477, 0.5233, 0.6913], ["O", 0.167, 0.1259, 0.8898], ["O", 0.9162, 0.6351, 0.4267], ["O", 0.8789, 0.7952, 0.765], ["O", 0.4102, 0.7508, 0.2873], ["Sc", 0.4352, 0.3419, 0.329], ["Sc", 0.1876, 0.4524, 0.4678], ["O", 0.8998, 0.3114, 0.2255], ["O", 0.143, 0.3911, 0.0479], ["O", 0.4246, 0.1687, 0.3744], ["Sc", 0.6633, 0.9566, 0.6018], ["O", 0.7782, 0.0972, 0.3079], ["O", 0.311, 0.0914, 0.0936], ["Sc", 0.7709, 0.2964, 0.3446], ["O", 0.2903, 0.8343, 0.831], ["Sc", 0.485, 0.1744, 0.5656], ["Sc", 0.9627, 0.3881, 0.0751], ["O", 0.3119, 0.3064, 0.2004], ["Sc", 0.7338, 0.6493, 0.4001], ["O", 0.9698, 0.3934, 0.8547], ["O", 0.0499, 0.8296, 0.5444], ["O", 0.2615, 0.6315, 0.0874], ["Sr", 0.5589, 0.7608, 0.1222], ["Sc", 0.7756, 0.595, 0.0676], ["O", 0.9109, 0.2962, 0.4681], ["O", 0.1532, 0.6232, 0.8198], ["Sc", 0.489, 0.0315, 0.0547], ["O", 0.2675, 0.95, 0.3331], ["Sc", 0.823, 0.2115, 0.619], ["O", 0.056, 0.4942, 0.5955], ["O", 0.0362, 0.061, 0.4311], ["O", 0.4583, 0.2634, 0.7345], ["O", 0.1366, 0.7298, 0.2968], ["O", 0.7922, 0.4094, 0.0279], ["Sc", 0.7845, 0.4121, 0.8349], ["Sc", 0.0376, 0.269, 0.3336], ["Sc", 0.3846, 0.4301, 0.6879], ["Sc", 0.9628, 0.6847, 0.2616], ["O", 0.6047, 0.9168, 0.9586], ["Sc", 0.8628, 0.9858, 0.4179], ["Sr", 0.0115, 0.7323, 0.9425], ["O", 0.5254, 0.9777, 0.2295], ["O", 0.7584, 0.6245, 0.594], ["O", 0.5882, 0.528, 0.0723], ["Sr", 0.2204, 0.7501, 0.6468], ["Sc", 0.8914, 0.4764, 0.5264], ["O", 0.9558, 0.5785, 0.1074], ["Sc", 0.8895, 0.7588, 0.5921], ["O", 0.4572, 0.3605, 0.5172], ["O", 0.1824, 0.2738, 0.451]]}, "structure_after_r2scan": {"lattice_angstrom": [[11.254, -0.148, 0.058], [-0.148, 11.043, 0.011], [0.058, 0.011, 11.316]], "sites_fractional": [["O", 0.2273, 0.3314, 0.719], ["O", 0.3749, 0.8665, 0.0518], ["Sr", 0.925, 0.0044, 0.1252], ["O", 0.4147, 0.0561, 0.8791], ["Sc", 0.5943, 0.6794, 0.6209], ["Sc", 0.4275, 0.9036, 0.3849], ["O", 0.5531, 0.0114, 0.468], ["Sc", 0.6313, 0.4245, 0.5498], ["O", 0.6618, 0.2421, 0.5008], ["O", 0.8164, 0.7813, 0.0193], ["Sc", 0.2578, 0.7884, 0.1755], ["O", 0.7897, 0.2126, 0.8081], ["Sc", 0.3098, 0.6557, 0.9164], ["O", 0.4917, 0.7076, 0.9022], ["O", 0.5702, 0.5979, 0.4597], ["Sc", 0.2297, 0.4698, 0.1867], ["Sc", 0.2489, 0.9595, 0.9596], ["Sc", 0.4037, 0.6351, 0.4299], ["O", 0.5863, 0.177, 0.0243], ["Sc", 0.5884, 0.185, 0.8409], ["O", 0.1095, 0.1486, 0.2165], ["Sc", 0.2808, 0.1272, 0.2639], ["Sc", 0.5485, 0.5377, 0.8878], ["Sc", 0.1634, 0.2073, 0.053], ["O", 0.6037, 0.2982, 0.2548], ["O", 0.3312, 0.4952, 0.3406], ["O", 0.0977, 0.4471, 0.3119], ["O", 0.5821, 0.0791, 0.6944], ["O", 0.7345, 0.5976, 0.877], ["O", 0.0006, 0.1918, 0.675], ["Sc", 0.9667, 0.2037, 0.8468], ["O", 0.98, 0.1942, 0.0209], ["O", 0.7621, 0.6714, 0.2304], ["Sc", 0.4805, 0.8819, 0.838], ["O", 0.2961, 0.0984, 0.6182], ["O", 0.7842, 0.3967, 0.6536], ["O", 0.1246, 0.873, 0.0588], ["O", 0.7547, 0.8329, 0.4824], ["O", 0.8151, 0.0379, 0.5799], ["O", 0.9431, 0.8735, 0.2974], ["Sc", 0.1301, 0.1491, 0.5645], ["Sc", 0.6274, 0.3491, 0.0727], ["Sc", 0.1087, 0.4563, 0.7586], ["Sc", 0.5956, 0.1111, 0.3209], ["O", 0.3736, 0.5003, 0.8545], ["O", 0.4272, 0.7879, 0.5317], ["O", 0.6141, 0.3648, 0.885], ["Sc", 0.305, 0.171, 0.7769], ["O", 0.7471, 0.4638, 0.4125], ["Sc", 0.0992, 0.8898, 0.3865], ["Sc", 0.7372, 0.7879, 0.8661], ["O", 0.3031, 0.5576, 0.5717], ["O", 0.6174, 0.8268, 0.7222], ["O", 0.5513, 0.5235, 0.6935], ["O", 0.1652, 0.1184, 0.8886], ["O", 0.9178, 0.6397, 0.4257], ["O", 0.8834, 0.8015, 0.7669], ["O", 0.4088, 0.7512, 0.2886], ["Sc", 0.4384, 0.3443, 0.332], ["Sc", 0.188, 0.4543, 0.4659], ["O", 0.9031, 0.3164, 0.2274], ["O", 0.1412, 0.3836, 0.0554], ["O", 0.423, 0.168, 0.3756], ["Sc", 0.6579, 0.9573, 0.5971], ["O", 0.7764, 0.099, 0.3085], ["O", 0.3068, 0.0908, 0.0921], ["Sc", 0.7725, 0.2999, 0.3443], ["O", 0.2951, 0.8325, 0.831], ["Sc", 0.4805, 0.172, 0.5646], ["Sc", 0.9606, 0.3862, 0.0735], ["O", 0.3189, 0.3072, 0.2041], ["Sc", 0.7376, 0.6538, 0.3992], ["O", 0.969, 0.39, 0.8582], ["O", 0.0541, 0.8316, 0.5464], ["O", 0.2675, 0.628, 0.0895], ["Sr", 0.5536, 0.7579, 0.1217], ["Sc", 0.777, 0.598, 0.0668], ["O", 0.9099, 0.298, 0.4674], ["O", 0.1555, 0.6181, 0.8189], ["Sc", 0.4844, 0.0311, 0.0562], ["O", 0.265, 0.9504, 0.3308], ["Sc", 0.8242, 0.2143, 0.618], ["O", 0.0574, 0.4955, 0.5941], ["O", 0.034, 0.0649, 0.4347], ["O", 0.4575, 0.2634, 0.7324], ["O", 0.1336, 0.7317, 0.296], ["O", 0.7905, 0.4088, 0.0276], ["Sc", 0.7838, 0.4119, 0.8358], ["Sc", 0.0366, 0.2654, 0.3341], ["Sc", 0.3854, 0.4305, 0.6857], ["Sc", 0.9642, 0.6829, 0.2597], ["O", 0.6051, 0.9207, 0.9568], ["Sc", 0.8615, 0.99, 0.4159], ["Sr", 0.0133, 0.7269, 0.9371], ["O", 0.523, 0.9795, 0.2285], ["O", 0.765, 0.6255, 0.5953], ["O", 0.589, 0.5305, 0.0704], ["Sr", 0.2235, 0.7508, 0.6474], ["Sc", 0.8933, 0.4817, 0.5263], ["O", 0.9554, 0.5791, 0.1032], ["Sc", 0.8903, 0.7679, 0.5947], ["O", 0.4589, 0.3607, 0.5183], ["O", 0.1821, 0.274, 0.4492]]}, "run_times": ["r²SCAN and HSE06 on the channel's crystal in our DFT code (8 atoms): 26 s on 16 vCPUs (Intel Xeon).", "melt, quench and vibrations of the glass with PET-MAD, 6 runs (103 atoms): 1,212 to 1,484 s each on 4 vCPUs (Intel Xeon).", "r²SCAN relaxation of the glass in our DFT code, 6 runs (103 atoms): 167 to 566 s each on 16 vCPUs (AMD EPYC, Intel Xeon).", "levels of the glass in our DFT code, once with HSE06 and twice with dielectric-dependent PBE0, 6 runs (103 atoms): 235 to 528 s each on 16 vCPUs (AMD EPYC, Intel Xeon).", "melt and quench of the insulator on the channel with PET-MAD, 10 runs (224 atoms): 611 to 2,261 s each on 16 vCPUs (AMD EPYC, Intel Xeon).", "r²SCAN relaxation of the stack in our DFT code, 10 runs (224 atoms): 129 to 383 s each on 16 vCPUs (AMD EPYC, Intel Xeon)."]}